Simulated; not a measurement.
{"formula": "KTlO2", "space_group": "R-3m", "property": "orbital make-up of the electronic states", "method": {"name": "r²SCAN, with Löwdin's projections of the states", "program": "our DFT code", "known_error": "In our tests on 61 crystals, our DFT code and VASP agreed within 0.05 eV on a centre and 1 point on a share nine times in ten, but another choice of orbitals often changes a share by 10 to 60% of itself, and typically moves a centre by 0.1 eV, or by 0.3 for an early metal's d and 0.7 for a metal's p."}, "notes": ["Our DFT code projects the states on free atoms' orbitals, made orthogonal by Löwdin's method, and our own script averages over energy, so counts and shares are approximate.", "A shell's centre is the mean energy of the middle 80% of its filled states, over all its element's atoms, and its marks are the means around their 10% and 90% points. Its count includes its share of the bonds, so a formally empty shell has one too.", "What a shell has below the lowest energy that is counted, as in the 2s bands of N, O and F, is left out, so its count can be short.", "Energies are from the valence-band top, and states are counted down to −12 eV, or −17 for K 3p and Tl 6s. A shell may have gaps between its marks, so its centre is a mean and needn't be a level. Weight in a distant band can pull a mark far out, and the centre too.", "The shares of the highest filled and the lowest empty state are means over any states that are degenerate with them. Those within 0.3 eV can differ, since a flatter band nearby can outweigh that state.", "These states are calculated without spin–orbit coupling, which would split Tl 6p.", "The remaining notes are on the crystal's structure and ground state.", "The gap in r²SCAN is typically 20 to 30% too narrow, by our tests."], "caution": "Some of these results are doubtful; see the notes after them.", "values": {"filled_shells": {"K 3p": {"electrons_per_atom": 5.9, "centre_eV": -12.18, "lower_mark_eV": -12.6, "upper_mark_eV": -12.0}, "Tl 6s": {"electrons_per_atom": 0.8, "centre_eV": -4.74, "lower_mark_eV": -4.9, "upper_mark_eV": -4.3}, "Tl 6p": {"electrons_per_atom": 0.7, "centre_eV": -2.21, "lower_mark_eV": -4.0, "upper_mark_eV": -1.1}, "O 2p": {"electrons_per_atom": 5.0, "centre_eV": -1.41, "lower_mark_eV": -4.1, "upper_mark_eV": -0.2}}, "shares_within_0.3_eV_of_the_valence_band_top_percent": {"O 2p": 92, "Tl 6p": 1, "the rest": 7}, "shares_within_0.3_eV_of_the_conduction_band_bottom_percent": {"O 2p": 34, "Tl 6s": 18, "the rest": 48}, "shares_of_the_highest_filled_state_percent": {"O 2p": 93, "the rest": 7}, "shares_of_the_lowest_empty_state_percent": {"O 2p": 30, "Tl 6s": 17, "the rest": 53}}, "structure": {"cell": {"a": 3.449, "c": 18.302}, "sites": [["K", "3a", 0, 0, 0], ["Tl", "3b", 0, 0, 0.5], ["O", "6c", 0, 0, 0.232]], "relaxed_in": "r²SCAN", "starting_structure": "a calculated one from the Materials Project"}, "ground_state": {"method": "r²SCAN", "program": "our DFT code", "energy_above_hull_meV_per_atom": 0, "magnetic_order": "none"}, "notes_on_the_results": {"notes": ["The highest energy at which K 3p holds most of the states is −11.87 eV, and the next band begins 1.85 eV above that.", "The rest of the states lies in shells that aren't named, such as most elements' outer s, or in no orbital, as between the atoms. At the conduction-band bottom it is so large that the named shells are a poor description. Most metals' empty p shells aren't projected on, so their neighbours' counts and shares take in part of that weight."]}, "run_times": {"this_property": ["Our DFT code, r²SCAN single point with density of states (4 atoms, 9×9×9 k-mesh, 19×19×19 k-mesh for the density of states): 19 s on 4 vCPUs (AMD EPYC)."]}}